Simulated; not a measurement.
{"formula": "Sc4InC2S", "space_group": "P-6m2", "property": "relaxed structure and formation energy", "method": {"name": "r²SCAN", "program": "dft", "known_error": "On alloys and other crystals with few anions or none in our tests, it missed measured formation enthalpies by 0.05 eV per atom and volumes by 1.5% on average. Its competing phases and elements may have used any of our builds. Put on one zero, their energies agreed within 0.13 meV per atom in nine of ten, but about one magnetic run in fifty ended in another state."}, "notes": ["A learned potential took the relaxation's first steps, and DFT finished it. No distortion of lower symmetry was looked for, except any that an order of spins or orbitals brings, so the crystal may be unstable against one.", "The hull is built from a list of measured and predicted phases of these elements, in the same method. Most of those were relaxed by a learned potential and then loosely by DFT, which in a few left the potential's cell as it was.", "In our tests the cohesive energies of 22 transition metals missed by 0.4 eV per atom on average, and a compound carries its elements' errors in proportion.", "The states at the Fermi level are averaged over about 0.1 eV.", "A label such as Sc1 counts that element's sites, in the structure's order.", "Our list of phases has no other structure of this formula, so none was compared."], "values": {"formation_energy_eV_per_atom": -1.106, "energy_above_hull_meV_per_atom": 12, "cohesive_energy_eV_per_atom": 5.69, "band_gap_eV": 0.0, "states_at_fermi_level_per_eV_per_atom": 0.18, "unenhanced_sommerfeld_coefficient_mJ_per_K2_per_mol_of_atoms": 0.43, "density_g_per_cm3": 4.27, "volume_Å3_per_atom": 17.04, "magnetic_order": "none", "dimensions_of_bonding": 3, "is_polar": false, "nearest_neighbours_Å": {"Sc–C": 2.3, "Sc–S": 2.64, "Sc–In": 3.26}, "neighbours": {"Sc1": "3 C at 2.32 Å, 3 S at 2.64 Å and 10 Sc (3 at 3.13, 6 at 3.40 and 1 at 3.54 Å) [ScC₃S₃ octahedron, angles 80 to 94°]", "Sc2": "3 C at 2.30 Å, 9 Sc (3 at 3.13 and 6 at 3.40 Å) and 3 In at 3.26 Å", "In": "6 Sc at 3.26 Å and 6 In at 3.40 Å [anticuboctahedron]", "C": "6 Sc (3 at 2.30 and 3 at 2.32 Å)", "S": "6 Sc at 2.64 Å"}, "lowest_mixture_of_other_formulas": [{"formula": "Sc2CS", "space_group": "R-3m", "share_of_atoms": 0.5, "formation_energy_eV_per_atom": -1.551, "structure_is_from": "Alexandria"}, {"formula": "Sc3InC", "space_group": "Pm-3m", "share_of_atoms": 0.391, "formation_energy_eV_per_atom": -0.812, "structure_is_from": "the Materials Project"}, {"formula": "ScIn3", "space_group": "Pm-3m", "share_of_atoms": 0.062, "formation_energy_eV_per_atom": -0.396, "structure_is_from": "the Materials Project"}, {"formula": "C", "share_of_atoms": 0.047}], "energy_above_that_mixture_meV_per_atom": 12}, "structure": {"cell": {"a": 3.4, "c": 13.617}, "sites": [["Sc", "2g", 0, 0, 0.3701], ["Sc", "2h", "1/3", "2/3", 0.1908], ["In", "1a", 0, 0, 0], ["C", "2i", "2/3", "1/3", 0.2791], ["S", "1d", "1/3", "2/3", 0.5]], "relaxed_in": "r²SCAN", "before_relaxation": {"source": "a calculated one from the Open Quantum Materials Database", "space_group": "P-6m2", "cell": {"a": 3.4, "c": 13.668}, "sites": [["Sc", "2g", 0, 0, 0.3704], ["Sc", "2h", "1/3", "2/3", 0.1913], ["In", "1a", 0, 0, 0], ["C", "2i", "2/3", "1/3", 0.2788], ["S", "1d", "1/3", "2/3", 0.5]]}}, "notes_on_the_results": {"notes": ["Through its 3 C and 3 S, Sc1 shares a face with 1 Sc, edges with 9 Sc, and corners with 9 Sc (Sc–C/S–Sc 136 to 179°). Through its 3 C, Sc2 shares edges with 3 Sc, and corners with 9 Sc (Sc–C–Sc 95 to 179°). That count leaves out In.", "The formation energy is relative to hcp Sc (ferromagnetic in r²SCAN, unlike the real metal; the moments lower that metal by about 40 meV per Sc atom), tetragonal In, graphite and orthorhombic S₈.", "No lower state came from starting with parallel or opposed spins. The relaxation ended with a net 0.06 μB in its cell of 8 atoms, which counts as only a trace, so the final run had no spin."]}, "run_times": {"relaxation_and_ground_state": ["The learned potential PET-MAD, first guess at the structure, which DFT may not use (8 atoms): 11 s on 4 vCPUs (AMD EPYC).", "r²SCAN single point, 8 runs: from 9 s (8 atoms, 400 k-points, light settings) to 37 s (16 atoms, 200 k-points, spin-polarised, light settings) on 4 vCPUs (AMD EPYC), summing to 2.2 min.", "r²SCAN single point, 2 runs (16 atoms, spin-polarised, light settings): 15 s (150 k-points) and 20 s (200 k-points) on 16 vCPUs (AMD EPYC).", "r²SCAN relaxation, 2 runs (8 atoms, 363 k-points, spin-polarised, 5 steps): 11 to 13 s each on 16 vCPUs (AMD EPYC).", "r²SCAN single point with band energies (8 atoms, 432 k-points, bands at 144 k-points): 21 s on 4 vCPUs (AMD EPYC).", "Together these used 27 vCPU-minutes."]}}